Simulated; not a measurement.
{"formula": "TiNi5Zn4", "space_group": "P4/mmm", "property": "relaxed structure and formation energy", "method": {"name": "r²SCAN", "program": "dft", "known_error": "On alloys and other crystals with few anions or none in our tests, it missed measured formation enthalpies by 0.05 eV per atom and volumes by 1.5% on average. Its competing phases and elements may have used any of our builds. Put on one zero, their energies agreed within 0.13 meV per atom in nine of ten, but about one magnetic run in fifty ended in another state."}, "notes": ["A learned potential took the relaxation's first steps, and DFT finished it. No distortion of lower symmetry was looked for, except any that an order of spins or orbitals brings, so the crystal may be unstable against one.", "The hull is built from a list of measured and predicted phases of these elements, in the same method. Most of those were relaxed by a learned potential and then loosely by DFT, which in a few left the potential's cell as it was.", "In our tests the cohesive energies of 22 transition metals missed by 0.4 eV per atom on average, and a compound carries its elements' errors in proportion.", "The states at the Fermi level are averaged over about 0.1 eV.", "A label such as Ni1 counts that element's sites, in the structure's order.", "The formation energy is relative to ω-Ti (lower in r²SCAN than its usual form), ferromagnetic fcc Ni and hcp Zn.", "Our list of phases has no other structure of this formula, so none was compared."], "caution": "Some of these results are doubtful; see the notes after them.", "values": {"formation_energy_eV_per_atom": -0.277, "energy_above_hull_meV_per_atom": 42, "cohesive_energy_eV_per_atom": 3.66, "band_gap_eV": 0.0, "states_at_fermi_level_per_eV_per_atom": 0.45, "unenhanced_sommerfeld_coefficient_mJ_per_K2_per_mol_of_atoms": 1.07, "density_g_per_cm3": 8.42, "volume_Å3_per_atom": 11.89, "magnetic_order": "antiferromagnetic", "kind_of_order_is_decided_in_this_method": false, "net_moment_μB_per_formula_unit": 0.0, "dimensions_of_bonding": 3, "is_polar": false, "nearest_neighbours_Å": {"Ni–Zn": 2.48, "Ti–Ni": 2.6}, "neighbours": {"Ti": "8 Ni at 2.60 Å and 4 Ti at 2.72 Å [cuboctahedron]", "Ni1": "8 Zn at 2.48 Å and 4 Ni at 2.72 Å [cuboctahedron]", "Ni2": "4 Zn at 2.50 Å, 4 Ti at 2.60 Å and 4 Ni at 2.72 Å [cuboctahedron]", "Ni3": "8 Zn at 2.48 Å and 4 Ni at 2.72 Å [cuboctahedron]", "Zn1": "8 Ni (4 at 2.48 and 4 at 2.50 Å) and 4 Zn at 2.72 Å [cuboctahedron]", "Zn2": "8 Ni at 2.48 Å and 4 Zn at 2.72 Å [cuboctahedron]"}, "shortest_distances_of_other_pairs_Å": {"Ti–Zn": 3.34}, "lowest_mixture_of_other_formulas": [{"formula": "TiNi3", "space_group": "P6_3/mmc", "share_of_atoms": 0.4, "formation_energy_eV_per_atom": -0.465, "structure_is_from": "the Materials Project"}, {"formula": "Ni16Zn53", "space_group": "Cmce", "share_of_atoms": 0.373, "formation_energy_eV_per_atom": -0.201, "structure_is_from": "the Materials Project"}, {"formula": "NiZn", "space_group": "P4/mmm", "share_of_atoms": 0.227, "formation_energy_eV_per_atom": -0.254, "structure_is_from": "the Materials Project"}], "energy_above_that_mixture_meV_per_atom": 42}, "structure": {"cell": {"a": 2.717, "c": 16.099}, "sites": [["Ti", "1a", 0, 0, 0], ["Ni", "1d", 0.5, 0.5, 0.5], ["Ni", "2h", 0.5, 0.5, 0.1084], ["Ni", "2h", 0.5, 0.5, 0.3047], ["Zn", "2g", 0, 0, 0.2074], ["Zn", "2g", 0, 0, 0.4026]], "relaxed_in": "r²SCAN", "before_relaxation": {"source": "a calculated one from the Alexandria database", "space_group": "P4/mmm", "cell": {"a": 2.764, "c": 16.207}, "sites": [["Ti", "1a", 0, 0, 0], ["Ni", "1d", 0.5, 0.5, 0.5], ["Ni", "2h", 0.5, 0.5, 0.105], ["Ni", "2h", 0.5, 0.5, 0.3032], ["Zn", "2g", 0, 0, 0.2051], ["Zn", "2g", 0, 0, 0.402]]}}, "notes_on_the_results": {"notes": ["The magnetic order is undecided, since the lowest states are too close to rank with confidence. DFT often gives a metal weak moments that the real one lacks, so this one's may not be real."]}, "run_times": {"relaxation_and_ground_state": ["The learned potential PET-OMat, first guess at the structure, which DFT may not use (10 atoms): 7 s on 4 vCPUs (Intel Xeon).", "r²SCAN single point, 6 runs (10 atoms): from 7 s (72 k-points, spin-polarised) to 16 s (512 k-points, spin-polarised, light settings) on 4 vCPUs (AMD EPYC), summing to 75 s.", "r²SCAN single point, 7 runs (spin-polarised): from 11 s (20 atoms, 200 k-points, light settings) to 57 s (40 atoms, 128 k-points, light settings) on 16 vCPUs, summing to 2.5 min.", "r²SCAN relaxation, 3 runs (spin-polarised): from 13 s (10 atoms, 392 k-points, 6 steps) to 51 s (20 atoms, 392 k-points, 6 steps) on 16 vCPUs (AMD EPYC), summing to 93 s.", "r²SCAN single point (20 atoms, 196 k-points, spin-polarised, light settings): 47 s on 16 vCPUs (AMD EPYC).", "r²SCAN single point with band energies (20 atoms, 392 k-points, bands at 150 k-points, spin-polarised): 55 s on 16 vCPUs (AMD EPYC).", "Together these used 97 vCPU-minutes."]}}